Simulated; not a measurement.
{"formula": "BaPt4Zn9", "space_group": "I4/mcm", "property": "relaxed structure and formation energy", "method": {"name": "r²SCAN", "program": "our DFT code", "known_error": "On alloys and other crystals with few anions or none in our tests, it missed measured formation enthalpies by 0.05 eV per atom and volumes by 1.5% on average. Its competing phases and elements may have used any of our builds. Put on one zero, their energies agreed within 0.13 meV per atom in nine of ten, but about one magnetic run in fifty ended in another state."}, "notes": ["A learned potential took the relaxation's first steps, and DFT finished it. No distortion of lower symmetry was looked for, except any that an order of spins or orbitals brings, so the crystal may be unstable against one.", "The values with spin–orbit coupling rest on a further run, with no atom moved. All the others leave it out. In our tests on six compounds, our DFT code and VASP differed by 0.01 eV per atom on average in the coupling's effect on the formation energy.", "The hull is built from a list of measured and predicted phases of these elements, in the same method. Most of those were relaxed by a learned potential and then loosely by DFT, which in a few left the potential's cell as it was.", "In our tests the cohesive energies of 22 transition metals missed by 0.4 eV per atom on average, and a compound carries its elements' errors in proportion.", "The states at the Fermi level are averaged over about 0.1 eV.", "A label such as Zn1 counts that element's sites, in the structure's order.", "The formation energy is relative to bcc Ba, fcc Pt and hcp Zn.", "Our list of phases has no other structure of this formula, so none was compared."], "values": {"formation_energy_eV_per_atom": -0.543, "energy_above_hull_meV_per_atom": 0, "cohesive_energy_eV_per_atom": 3.26, "band_gap_eV": 0.0, "states_at_fermi_level_per_eV_per_atom": 0.41, "unenhanced_sommerfeld_coefficient_mJ_per_K2_per_mol_of_atoms": 0.96, "density_g_per_cm3": 10.84, "volume_Å3_per_atom": 16.47, "magnetic_order": "none", "formation_energy_with_spin_orbit_eV_per_atom": -0.524, "band_gap_with_spin_orbit_eV": 0.0, "states_at_fermi_level_with_spin_orbit_per_eV_per_atom": 0.42, "dimensions_of_bonding": 3, "is_polar": false, "nearest_neighbours_Å": {"Pt–Zn": 2.55, "Zn–Zn": 2.57, "Ba–Zn": 3.53}, "neighbours": {"Ba": "16 Zn (8 at 3.53 and 8 at 3.58 Å) and 8 Pt at 3.59 Å", "Pt": "9 Zn at 2.55 to 2.75 Å, 1 Pt at 2.90 Å and 2 Ba at 3.59 Å", "Zn1": "4 Pt at 2.57 Å and 8 Zn (4 at 2.66 and 4 at 2.71 Å) [icosahedron]", "Zn2": "6 Zn at 2.57 to 2.87 Å, 4 Pt (2 at 2.69 and 2 at 2.75 Å) and 2 Ba at 3.58 Å", "Zn3": "4 Pt (1 at 2.55, 1 at 2.61 and 2 at 2.72 Å), 6 Zn at 2.70 to 3.01 Å and 2 Ba at 3.53 Å [1 more Zn at 3.52 Å]"}, "lowest_mixture_of_other_formulas": [{"formula": "PtZn3", "space_group": "I4/mmm", "share_of_atoms": 0.571, "formation_energy_eV_per_atom": -0.441, "structure_is_from": "the Materials Project"}, {"formula": "BaPt2Zn3", "space_group": "Cmcm", "share_of_atoms": 0.429, "formation_energy_eV_per_atom": -0.664, "structure_is_from": "Alexandria"}], "energy_above_that_mixture_meV_per_atom": -6}, "structure": {"cell": {"a": 8.64, "c": 12.358}, "sites": [["Ba", "4a", 0, 0, 0.25], ["Pt", "16l", 0.1737, 0.6737, 0.1172], ["Zn", "4d", 0, 0.5, 0], ["Zn", "16k", 0.0658, 0.1996, 0], ["Zn", "16l", 0.1231, 0.6231, 0.3174]], "relaxed_in": "r²SCAN", "before_relaxation": {"source": "a guess, made by putting other elements into another crystal's structure, and relaxing or resizing it with learned potentials", "space_group": "I4/mcm", "cell": {"a": 8.572, "c": 12.573}, "sites": [["Ba", "4a", 0, 0, 0.25], ["Pt", "16l", 0.1721, 0.6721, 0.1177], ["Zn", "4d", 0, 0.5, 0], ["Zn", "16k", 0.0674, 0.1991, 0], ["Zn", "16l", 0.1245, 0.6245, 0.316]]}}, "notes_on_the_results": {"notes": ["The relaxed crystal is itself among the listed phases, one built by analogy with a form of BaAu₄Zn₉.", "No lower state came from starting with parallel or opposed spins."]}, "run_times": {"relaxation_and_ground_state": ["The learned potential PET-MAD, first guess at the structure, which DFT may not use (28 atoms): 7 s on 4 vCPUs (AMD EPYC).", "Our DFT code, r²SCAN single point, 3 runs (28 atoms): from 35 s (75 k-points, light settings) to 46 s (3×3×3 k-mesh, spin-polarised) on 4 vCPUs (Intel Xeon), summing to 1.9 min.", "Our DFT code, r²SCAN single point, 10 runs: from 13 s to 32 s (both of those: 28 atoms, 75 k-points, spin-polarised, light settings) on 16 vCPUs (Intel Xeon), summing to 3.4 min.", "Our DFT code, r²SCAN relaxation, 2 runs (28 atoms): 25 s (200 k-points, 4 steps) and 30 s (5×5×5 k-mesh, 5 steps) on 16 vCPUs (Intel Xeon).", "Our DFT code, r²SCAN single point with band energies (28 atoms, 5×5×5 k-mesh, bands at 59 k-points): 27 s on 16 vCPUs (Intel Xeon).", "Our DFT code, r²SCAN single point with density of states (28 atoms, 75 k-points, 600-point k-mesh for the density of states): 20 s on 16 vCPUs (Intel Xeon).", "Our DFT code, r²SCAN+SOC single point with density of states (28 atoms, 75 k-points, 600-point k-mesh for the density of states): 89 s on 16 vCPUs (Intel Xeon).", "Together these used 1.9 vCPU-hours."]}}